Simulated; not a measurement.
{"subject": "Segregation of Mg to the coincidence interface of Cu(111) with O-terminated α-quartz SiO2(0001)", "series": ["Guests at the coincidence interface of Cu(111) with O-terminated α-quartz SiO2(0001), in which the guest changes", "Mg at the interfaces of Cu (fcc), in which the other material or the faces that meet changes"], "method": "Plane-wave PAW r²SCAN, at a cutoff of 540 eV, with no spin–orbit coupling, zero-point energy or entropy. The periodic cell has 138 sites and one guest for every 0.66 nm² of the interface, 8.8 Å from its images. Its size is fixed, and its second interface, whose atoms are held, is 14.3 Å away across the Cu. The learned potential PET-MAD proposed forms at the interface from 24 starts. r²SCAN relaxed 7 of those forms, mostly the likeliest to be lowest. The perfect crystal, in a cell of 108 sites, was searched likewise. The starts had the guest both on sites and in holes, and an atom that it replaces goes to the perfect crystal. A guest beside a vacancy wasn't tried, and a large one may lie lower there. Nor was it tried on the sites of the SiO2 or inside that, where it may lie lower. Relaxations ran to 0.015 eV/Å, looser than the program's default, on 6 k-points with a Gaussian smearing of 0.25 eV. Each energy is a single point on 36 k-points, at a smearing of 0.15 eV, with a search for lower electronic states, extrapolated to no smearing. In those the program solves a few k-points and interpolates to the rest, which isn't its default, and the search's trials take a coarser mesh. The other cells' meshes are about as dense. The other methods are such single points on r²SCAN's lowest structures, scaled to their own volume of Cu: PBEsol (510 eV, lengths × 0.9964) and RPBE (510 eV, lengths × 1.0269). Neighbours are an element's atoms up to 1.25 times as far as its nearest. A segregation energy is a form's energy less that of the guest's lowest form in the perfect crystal, so a negative one means that the interface binds it. Whether the guest would dissolve or precipitate isn't tested.", "known_errors": "In our tests on 6 cases at interfaces, twice the area moved the lowest segregation energy by 0.04 eV on average (8% of the mean size, and at most 0.11 eV), and the change in the work of separation by 0.07 eV on average (8% of the mean size, and at most 0.18 eV). Harder searches on other potentials found a form over 0.05 eV lower, in the bulk or at the interface, in none of 20 random cases, and on the faces in 4 of 20. None of those tests had a compound wire or SiO2. ", "lab_check": "Too few measurements could be compared to pass or fail our segregation energies at interfaces. Against the only one, a loosely measured enthalpy at Al's interface with Al₂O₃, r²SCAN bound the guest too weakly, by 57% of the measured size.", "clean_interface": {"method": "r²SCAN", "surface_cells_of_wire_and_partner": [4, 1], "angle_between_their_shortest_lattice_vectors_deg": 0.0, "wire_strain_percent": 0, "partner_principal_strains_percent": [2.8, 2.8], "wire_thickness_A": 14.3, "partner_thickness_A": 10.9, "wire_atoms_in_a_full_layer": 12, "wire_atoms_added_at_the_interface": 3, "wires_outer_layers": [{"atoms": 3, "spacing_from_the_partners_first_layer_A": 0.12}, {"atoms": 12, "spacing_from_the_partners_first_layer_A": 2.1}], "pairs_across_the_interface": {"Cu-O": {"shortest_A": 1.81, "within_2.38_A": {"pairs_per_nm2": 18.1, "mean_A": 1.93}}, "Cu-Si": {"shortest_A": 2.73, "within_2.92_A": {"pairs_per_nm2": 9.0, "mean_A": 2.76}}}, "work_of_separation_J_m2": 4.25, "parted_face": "The faces keep the interface's own arrangement or number of atoms, so they aren't both perfect.", "work_of_adhesion_against_a_perfect_face_J_m2": 3.77, "work_of_parting_one_layer_within_the_wire_J_m2": 3.17, "bonds_that_the_partners_bare_face_formed_A": {"O-O": [1.61, 1.61, 1.61]}, "found_by": "learned potentials' searches over translations and the number of the wire's atoms, with the lowest forms relaxed in r²SCAN. The orientation and termination were chosen, and the interface was kept sharp."}, "in_the_perfect_crystal": [{"form": "in place of Cu", "r²SCAN": {"site_without_the_guest": {"neighbours": "12 Cu at a mean 2.53 Å", "Voronoi_volume_A3": 11.4}, "guest_to_neighbours_A": {"Cu": [2.58, 2.58, 2.58, 2.58, 2.58, 2.58, 2.58, 2.58, 2.58, 2.58, 2.58, 2.58]}, "guest_Voronoi_volume_A3": 12.2, "largest_move_of_the_host_A": 0.06, "guest_Bader_charge_e": 1.59}}], "at_the_interface": [{"form": "in place of Cu, 1.1 Å from the plane, towards the SiO2 (the roomiest site)", "such_places_per_nm2": 4.52, "r²SCAN": {"site_without_the_guest": {"neighbours": "2 O at a mean 1.81 Å and 4 Cu at a mean 2.66 Å", "Voronoi_volume_A3": 13.3}, "guest_off_that_site_A": 1.45, "guest_to_neighbours_A": {"O": [1.88, 2.02, 2.06, 2.1]}, "guest_Voronoi_volume_A3": 12.4, "largest_move_of_the_host_A": 0.66, "guest_Bader_charge_e": 1.74, "segregation_energy_eV": -3.1}}, {"form": "near a site of Cu, whose atom it has pushed into a hole, 1.0 Å from the plane, towards the SiO2", "such_places_per_nm2": 4.52, "r²SCAN": {"site_without_the_guest": {"neighbours": "2 O at a mean 1.81 Å and 4 Cu at a mean 2.66 Å", "Voronoi_volume_A3": 13.3}, "guest_off_that_site_A": 1.33, "guest_to_neighbours_A": {"O": [1.9, 2.0, 2.09, 2.24], "Cu": [2.59, 3.06, 3.15, 3.19]}, "guest_Voronoi_volume_A3": 12.4, "largest_move_of_the_host_but_for_the_pushed_atom_A": 1.17, "guest_Bader_charge_e": 1.74, "segregation_energy_eV": -2.33}}, {"form": "off its site, 0.8 Å from the plane, towards the SiO2, with one Cu site left empty 2.3 Å away", "such_places_per_nm2": 4.52, "r²SCAN": {"site_without_the_guest": {"neighbours": "10 Cu at a mean 2.50 Å and 4 O at a mean 3.39 Å", "Voronoi_volume_A3": 12.9}, "guest_off_that_site_A": 2.27, "guest_to_neighbours_A": {"O": [1.9, 2.03, 2.09, 2.13]}, "guest_Voronoi_volume_A3": 13.7, "largest_move_of_the_host_A": 1.92, "guest_Bader_charge_e": 1.75, "segregation_energy_eV": -2.11}}, {"form": "interstitial, 0.9 Å from the plane, towards the SiO2", "such_places_per_nm2": 4.52, "r²SCAN": {"nearest_site_of_the_clean_cell_A": 1.73, "guest_to_neighbours_A": {"O": [1.92, 1.92, 2.12], "Cu": [2.62, 2.63, 2.72, 3.06, 3.11]}, "guest_Voronoi_volume_A3": 12.5, "largest_move_of_the_host_A": 0.74, "guest_Bader_charge_e": 1.7, "segregation_energy_eV": -2.03}}, {"form": "interstitial, 0.9 Å from the plane, towards the SiO2", "such_places_per_nm2": 4.52, "r²SCAN": {"nearest_site_of_the_clean_cell_A": 1.81, "guest_to_neighbours_A": {"O": [1.92, 1.93, 2.13], "Cu": [2.62, 2.65, 2.71, 3.07, 3.08]}, "guest_Voronoi_volume_A3": 12.5, "largest_move_of_the_host_A": 0.95, "guest_Bader_charge_e": 1.7, "segregation_energy_eV": -1.94}}, {"form": "in place of Cu, on the plane", "such_places_per_nm2": 4.52, "r²SCAN": {"site_without_the_guest": {"neighbours": "1 O at a mean 2.05 Å and 10 Cu at a mean 2.59 Å", "Voronoi_volume_A3": 11.9}, "guest_off_that_site_A": 1.33, "guest_to_neighbours_A": {"O": [1.99, 2.05, 2.2], "Cu": [2.64, 2.75, 2.79, 2.89, 3.0, 3.05, 3.11, 3.16], "Si": [2.71]}, "guest_Voronoi_volume_A3": 14.2, "largest_move_of_the_host_A": 1.0, "guest_Bader_charge_e": 1.69, "segregation_energy_eV": -1.53}}, {"form": "in place of Cu, 3.3 Å from the plane (the tightest site)", "such_places_per_nm2": 4.52, "r²SCAN": {"site_without_the_guest": {"neighbours": "12 Cu at a mean 2.52 Å", "Voronoi_volume_A3": 11.2}, "guest_to_neighbours_A": {"Cu": [2.5, 2.5, 2.54, 2.54, 2.57, 2.57, 2.57, 2.57, 2.57, 2.61, 2.61, 2.67]}, "guest_Voronoi_volume_A3": 12.0, "largest_move_of_the_host_A": 0.09, "guest_Bader_charge_e": 1.59, "segregation_energy_eV": 0.02}}], "lowest_form": {"segregation_energy_eV": {"r²SCAN": -3.1, "PBEsol": -3.0, "RPBE": -2.58}, "agreement": "The methods agree on the sign. In r²SCAN, PBEsol and RPBE the interface binds the guest. They span 0.52 eV, or 17% of the largest."}, "cohesion": {"method": "The cell is parted between its two materials by 13 Å of vacuum, with a dipole correction, and relaxed. The change in the work of separation is the guest's energy on the faces less that in its lowest form at the interface (Rice and Wang's measure), so a positive one strengthens it and a negative one embrittles it. This is ideal brittle parting, with no plasticity, and it matters only as far as the guest gathers there. r²SCAN relaxed 4 of the potential's forms on the faces. Some places that would also draw an added Cu atom out of the perfect crystal aren't counted for an added guest. The two materials stay joined at the cell's second interface.", "lab_check": "This sort missed its lab check, of the sign of a guest's effect on adhesion. With the guest in the lowest form that counted on either face, r²SCAN (in some cases r²SCAN+rVV10) had the right sign in 12 of 13 cases where it lowers a measured adhesion, and in 6 of 11 where it raises one (3 of 11 before we found values on oxides' faces unsound, and stopped counting them). With the guest kept on the wire's face those were 9 of 13 and 9 of 11. Most of the measurements are loose, and a bare face can be far more reactive than a real one.", "doubts": ["The bare oxygen-rich face is far more reactive than a real one, and the lowest way of pairing its oxygens wasn't searched for.", "Some of these results are doubtful; see the notes after them."], "with_the_guest_on_the_face_of_the_wire": {"form": "in place of Cu, 0.2 Å beyond the outermost plane of the face of Cu, which is only of adatoms", "r²SCAN": {"site_without_the_guest": {"neighbours": "5 Cu at a mean 2.42 Å"}, "guest_off_that_site_A": 0.32, "guest_to_neighbours_A": {"Cu": [2.56, 2.58, 2.66, 2.67, 2.68]}, "largest_move_of_the_host_A": 0.07, "guest_Bader_charge_e": 1.29, "change_in_work_function_eV": -0.46, "segregation_energy_eV": -0.94}, "change_in_work_of_separation_eV_per_guest": {"r²SCAN": 2.16, "PBEsol": 1.98, "RPBE": 2.04}, "at_this_coverage": {"r²SCAN": {"J_m2": 0.52, "percent_of_the_clean_work": 12.3}}, "agreement": "The methods agree on the sign. In r²SCAN, PBEsol and RPBE it raises the work of this parting, which may not be the easiest. They span 0.18 eV, or 8% of the largest."}, "with_the_guest_on_the_face_of_the_other_material": "No value is given. That parting may be the easier one.", "notes_on_the_results": {"doubts": ["The clean Cu parts more easily within itself, so this isn't where the joint would break, and its own atoms may also gain by staying on the other face."]}}, "structure": {"about": "The lowest form at the interface, relaxed in r²SCAN, in Å, from the guest outwards. The interface is normal to z.", "cell": [[7.585, 4.379, 0.0], [-7.585, 4.379, 0.0], [0.928, 1.624, 25.148]], "atoms": "Mg 0.00 0.00 0.00; O 0.26 1.84 -0.31; O 1.99 -0.23 0.27; O -0.72 -1.34 1.39; O -2.07 -0.14 -0.29; Cu -0.51 -0.33 -2.56; Si -2.27 -1.42 0.66; Cu 0.74 1.89 -2.26; Cu 2.02 -0.27 -2.36; Si 0.16 3.05 0.73; Si 0.28 -1.68 2.66; Si 2.73 -1.53 0.92; O -0.91 2.67 1.89; O 1.72 -2.11 2.06; Cu 0.73 -2.43 -2.44; Cu -1.78 1.94 -2.39; O 0.44 -0.32 3.52; Cu 3.48 0.79 -0.30; O -2.46 -2.73 -0.27; Cu -2.98 -0.24 -2.18; Cu -1.80 -2.49 -2.23; Cu 1.40 -3.54 -0.37; O 1.61 3.32 1.46; O -3.39 -1.48 1.83; O 2.33 1.53 3.24; Cu 3.25 1.93 -2.44; Cu 0.79 0.47 -4.42; O -0.32 -2.93 3.42; Si -2.32 2.85 2.63; O 4.13 -1.05 1.57; O -2.78 1.45 3.29; Si 1.35 0.79 4.31; Cu 3.27 -2.47 -2.20; Si 2.74 2.94 2.56; Cu -1.78 0.47 -4.43; Cu -0.52 -1.78 -4.45; O -4.57 1.70 -0.19; Cu -0.48 2.66 -4.33; Cu 4.51 -0.30 -2.39; Cu 2.05 -1.75 -4.39; O 0.36 1.86 5.01; Cu 2.02 2.63 -4.41; Cu -2.99 -1.71 -4.34; Cu 3.30 0.45 -4.43; Si -3.76 0.77 4.39; O 2.25 0.04 5.42; Cu 0.76 -3.95 -4.41; O -4.76 -0.29 3.69; Cu -5.55 -0.31 -2.44; Cu -4.26 0.46 -4.33; O -2.25 -2.54 5.12; O -2.83 0.02 5.47; O 2.90 -2.48 5.07; Cu 4.54 -1.75 -4.37; O 5.37 -0.38 3.75; Cu 0.79 -1.02 -6.45; Cu -0.49 1.18 -6.46; Si -2.36 -1.34 6.21; Cu -1.75 -1.01 -6.47; Si 0.17 2.98 6.18; Si 2.72 -1.32 6.18; Cu 2.05 1.17 -6.47; O -0.91 -1.09 6.87; O -0.33 4.38 5.56; Cu -3.03 1.18 -6.46; Cu -0.49 -3.23 -6.47; Cu 5.84 0.45 -4.32; Cu 0.78 3.35 -6.46; Cu 3.31 -1.02 -6.46; O 7.38 0.00 -0.12; Cu 7.09 -0.25 -2.18; Cu 2.05 -3.22 -6.44; O 1.60 -1.79 7.23; O -0.94 2.50 7.24; O 1.61 3.25 6.87; Si 6.30 0.72 4.49; Cu -4.27 -1.02 -6.42; Cu -3.00 -3.20 -6.43; O 4.14 -1.06 6.89; Si 0.17 -1.57 7.98; Cu -0.47 -0.30 -8.51; Cu 5.83 -1.02 -6.41; Cu 0.79 1.89 -8.52; O 4.14 2.58 7.29; Cu 2.05 -0.30 -8.53; Si -2.36 2.81 7.98; Si 2.70 2.81 7.98; Cu -1.75 1.89 -8.51; Cu 0.79 -2.49 -8.51; Cu -3.01 -0.30 -8.52; Cu -1.74 -2.49 -8.52; O 0.35 -0.41 9.12; O 2.22 1.49 8.78; O -0.31 -2.89 8.78; O -2.84 1.49 8.78; Cu 3.31 -2.49 -8.52; Cu 4.58 -0.30 -8.50; Cu -0.48 -4.69 -8.52; Cu -4.26 -2.49 -8.51; Cu -5.53 -0.31 -8.50; Cu 0.54 1.34 10.14; O -4.70 -0.41 9.12; O 5.41 -0.41 9.12; Cu 0.78 0.41 -10.58; Cu -0.86 -0.91 10.58; Cu 1.74 -0.95 10.49; Cu -1.73 0.42 -10.56; Cu -0.47 -1.77 -10.58; Cu -2.00 1.25 10.51; Cu -0.47 2.60 -10.59; Cu 2.06 -1.78 -10.59; Cu 0.53 -3.13 10.51; Cu 3.06 1.25 10.51; Cu -3.31 -0.95 10.49; Cu -0.78 3.43 10.49; Cu 3.33 0.42 -10.56; Cu -3.00 -1.78 -10.59; Cu -4.52 1.34 10.14; Cu 1.67 3.47 10.58; Cu 0.80 -3.97 -10.56; Cu -4.28 0.42 -10.58; Cu 4.20 -0.91 10.58; Cu -1.75 -3.96 -10.57; Cu 5.59 1.34 10.14; Cu 4.58 -1.77 -10.58; Cu -5.53 -1.77 -10.58; Cu -0.78 0.59 12.50; Cu 1.72 0.57 12.49; Cu 0.47 -1.64 12.56; Cu -2.08 -1.65 12.47; Cu 0.45 2.73 12.47; Cu 2.97 -1.65 12.47; Cu -3.34 0.57 12.49; Cu -2.06 2.74 12.56; Cu 2.99 2.74 12.56; Cu 4.28 0.59 12.50; Cu -5.84 0.59 12.50; Cu 6.77 0.57 12.49"}, "run_times": ["relaxations with the learned potential PET-MAD, which propose the guest's sites, 3 runs (108 to 138 atoms): 161 to 506 s each on 16 vCPUs (AMD EPYC).", "r²SCAN relaxation, 18 runs (108 to 139 atoms): 102 to 673 s each on 8 vCPUs (AMD EPYC).", "r²SCAN single point, with a search for lower electronic states, in the DFT code, 4 runs (108 to 138 atoms): 44 to 96 s each on one H200.", "r²SCAN single point, with a search for lower electronic states, in the DFT code, 9 runs (108 to 139 atoms): 432 to 839 s each on 16 vCPUs (AMD EPYC).", "PBEsol stresses of the perfect crystal, for its lattice, in the DFT code (1 atoms): 4 s on 16 vCPUs (AMD EPYC).", "PBEsol single point, with a search for lower electronic states, in the DFT code, 2 runs (108 to 138 atoms): 313 to 420 s each on 16 vCPUs (AMD EPYC).", "PBEsol single point, with a search for lower electronic states, in the DFT code, 2 runs (108 to 138 atoms): 24 to 39 s each on one H200.", "RPBE stresses of the perfect crystal, for its lattice, in the DFT code (1 atoms): 5 s on 16 vCPUs (AMD EPYC).", "RPBE single point, with a search for lower electronic states, in the DFT code, 2 runs (108 to 138 atoms): 293 to 369 s each on 16 vCPUs (AMD EPYC).", "RPBE single point, with a search for lower electronic states, in the DFT code, 4 runs (108 to 138 atoms): 30 to 64 s each on one H200.", "PBEsol single point, with a search for lower electronic states, in the DFT code, 3 runs (138 atoms): 28 to 52 s each on one H100.", "r²SCAN relaxation (138 atoms): 218 s on 16 vCPUs (AMD EPYC).", "r²SCAN relaxation, 5 runs (138 to 139 atoms): 12 to 32 s each on one H200.", "r²SCAN relaxation (138 atoms): 30 s on one H100.", "RPBE single point, with a search for lower electronic states, in the DFT code (138 atoms): 44 s on one H100."]}